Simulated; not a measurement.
{"formula": "CoMnAlO4", "space_group": "P4_122", "property": "relaxed structure and formation energy", "method": {"name": "r²SCAN+U (U = 2.3 eV on Co and 1.7 eV on Mn)", "program": "dft", "known_error": "On oxides and halides with a U in our tests, it missed measured formation enthalpies by 0.03 eV per atom and volumes by 1% on average. Its competing phases and elements may have used any of our builds. Put on one zero, their energies agreed within 0.13 meV per atom in nine of ten, but about one magnetic run in fifty ended in another state."}, "notes": ["A learned potential took the relaxation's first steps, and DFT finished it. No distortion of lower symmetry was looked for, except any that an order of spins or orbitals brings, so the crystal may be unstable against one.", "The hull is built from a list of measured and predicted phases of these elements, in the same method. Most of those were relaxed by a learned potential and then loosely by DFT, which in a few left the potential's cell as it was.", "The energies of the metals with a U, and of O₂, F₂ and Cl₂, each have a shift that is fitted to measured formation enthalpies.", "A label such as O1 counts that element's sites, in the structure's order.", "The formation energy is relative to Co's fitted energy, Mn's fitted energy, fcc Al and O₂'s fitted energy.", "Our list of phases has no other structure of this formula, so none was compared.", "In our tests on oxides, the gap in r²SCAN with a U missed measured ones by 0.5 eV on average, and was about as often too wide as too narrow.", "r²SCAN+U can choose the wrong magnetic order, or give one to a crystal that really has none."], "caution": "Some of these results are doubtful; see the notes after them.", "values": {"formation_energy_eV_per_atom": -2.32, "energy_above_hull_meV_per_atom": 16, "band_gap_eV": 0.58, "gap_is_direct": false, "least_direct_gap_eV": 0.6, "density_g_per_cm3": 4.8, "volume_Å3_per_atom": 10.13, "magnetic_order": "ferrimagnetic", "kind_of_order_is_decided_in_this_method": true, "net_moment_μB_per_formula_unit": 1.0, "dimensions_of_bonding": 3, "is_polar": false, "nearest_neighbours_Å": {"Al–O": 1.87, "Mn–O": 1.94, "Co–O": 1.96}, "neighbours": {"Co": "4 O (2 at 1.96 and 2 at 2.00 Å) [CoO₄ tetrahedron]", "Mn": "6 O (2 at 1.94, 2 at 1.97 and 2 at 2.18 Å) [MnO₆ octahedron, uneven bonds, angles 80 to 100°]", "Al": "6 O (2 at 1.87, 2 at 1.90 and 2 at 1.98 Å) [AlO₆ octahedron, angles 82 to 97°]", "O1": "1 Al at 1.87 Å, 2 Mn at 1.94 and 2.18 Å and 1 Co at 1.96 Å", "O2": "2 Al at 1.90 and 1.98 Å, 1 Mn at 1.97 Å and 1 Co at 2.00 Å"}, "shortest_distances_of_other_pairs_Å": {"Mn–Al": 2.87, "Al–Al": 2.93, "Mn–Mn": 3.0, "Co–Mn": 3.35, "Co–Al": 3.36, "Co–Co": 3.57}, "lowest_mixture_of_other_formulas": [{"formula": "CoAl2O4", "space_group": "Fd-3m", "share_of_atoms": 0.5, "formation_energy_eV_per_atom": -2.834, "structure_is_from": "the Materials Project"}, {"formula": "CoMn2O4", "space_group": "I4_1/amd", "share_of_atoms": 0.5, "formation_energy_eV_per_atom": -1.839, "structure_is_from": "the Materials Project"}], "energy_above_that_mixture_meV_per_atom": 16}, "structure": {"cell": {"a": 5.731, "c": 8.635}, "sites": [["Co", "4c", 0.2484, 0.2484, 0.375], ["Mn", "4a", 0, 0.2575, 0], ["Al", "4b", 0.5, 0.2561, 0], ["O", "8d", 0.0379, 0.2567, 0.749], ["O", "8d", 0.2587, 0.4819, 0.9788]], "relaxed_in": "r²SCAN+U (U = 2.3 eV on Co and 1.7 eV on Mn)", "before_relaxation": {"source": "a calculated one from the Open Quantum Materials Database", "space_group": "P4_122", "cell": {"a": 5.79, "c": 8.451}, "sites": [["Co", "4c", 0.2478, 0.2478, 0.375], ["Mn", "4a", 0, 0.2584, 0], ["Al", "4b", 0.5, 0.2565, 0], ["O", "8d", 0.0394, 0.2581, 0.7458], ["O", "8d", 0.2603, 0.4811, 0.9814]]}}, "notes_on_the_results": {"notes": ["Through its 4 O, Co shares corners with 6 Mn and 6 Al. Through its 6 O, Mn shares edges with 2 Mn and 4 Al, and corners with 6 Co. Through its 6 O, Al shares edges with 4 Mn and 2 Al, and corners with 6 Co.", "Occupations of the d shells' natural orbitals, out of 1 for each spin, with U = 2.3 eV on Co and 1.7 eV on Mn: Co, majority 1.00 × 2, 0.99 × 3 and minority 0.99, 0.98, 0.10, 0.09 × 2; Mn, majority 1.00 × 3, 0.98, 0.47 and minority 0.25, 0.16, 0.07, 0.06 × 2.", "The electrons with a U may settle in several states, and this is the lowest that a search found in this cell.", "The band gap is indirect, from M to a point near k = (0.5, 0.5, 0.38). At their nearest, the two edges' k-points lie 0.27 Å⁻¹ apart. Both edges of the gap belong to the majority spin. The least direct gap within one spin lies at M. Here k is in the reciprocal axes of the conventional cell."]}, "run_times": {"relaxation_and_ground_state": ["The learned potential PET-OMat, first guess at the structure, which DFT may not use (28 atoms): 11 s on 4 vCPUs (AMD EPYC).", "r²SCAN+U single point, 7 runs (28 atoms, spin-polarised): from 21 s (36 k-points, light settings) to 38 s (36 k-points) on 4 vCPUs (AMD EPYC), summing to 3.5 min.", "r²SCAN+U single point, 32 runs (spin-polarised): from 14 s (28 atoms, 64 k-points, light settings) to 40 s (28 atoms, 256 k-points) on 16 vCPUs, summing to 12 min.", "r²SCAN+U search for the lowest filling of the orbitals, 2 runs (28 atoms, 8 k-points, spin-polarised, light settings): 20 to 83 s each on 4 vCPUs (AMD EPYC).", "r²SCAN+U relaxation, 2 runs (28 atoms, 64 k-points, spin-polarised): 28 s (7 steps) and 33 s (6 steps) on 16 vCPUs (AMD EPYC).", "r²SCAN+U single point with band energies, 3 runs (28 atoms, 150 k-points, spin-polarised): from 29 s (bands at 6 k-points) to 44 s (bands at 67 k-points) on 16 vCPUs (AMD EPYC), summing to 1.8 min.", "Together these used 4.3 vCPU-hours."]}}